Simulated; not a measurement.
{"formula": "FePd2Pt", "space_group": "P4/mmm", "property": "band gap", "method": {"name": "HSE06, without phonons or spin–orbit coupling", "program": "dft", "known_error": "In our tests HSE06 closed several narrow gaps, of up to 0.3 eV, and an optical one of 0.75 eV. A zero can also be false where the real crystal has a lower symmetry."}, "notes": ["The remaining notes are on the crystal's structure and ground state.", "r²SCAN puts the magnetic metals Cr, Fe and Co too low in energy beside many of their compounds, so one that has been made can seem unstable, most of all where that element is among its competing phases.", "r²SCAN can give a metal moments that are too large, or that the real one lacks, and can choose the wrong order."], "structure": {"cell": {"a": 3.849, "c": 3.91}, "sites": [["Fe", "1a", 0, 0, 0], ["Pd", "2e", 0, 0.5, 0.5], ["Pt", "1c", 0.5, 0.5, 0]], "relaxed_in": "r²SCAN", "starting_structure": "a calculated one from the Alexandria database"}, "values": {"band_gap_eV": 0.0}, "ground_state": {"method": "r²SCAN", "program": "dft", "energy_above_hull_meV_per_atom": 3, "band_gap_eV": 0.0, "band_gap_with_spin_orbit_eV": 0.0, "magnetic_order": "ferromagnetic"}, "notes_on_the_results": {"notes": ["Neither spin has a gap at the Fermi level in HSE06."]}, "run_times": {"this_property": ["HSE06 single point with band energies (4 atoms, 250 k-points, bands at 9 k-points, spin-polarised): 3.5 min on 16 vCPUs (AMD EPYC).", "HSE06 single point (4 atoms, 250 k-points, spin-polarised): 56 s on 16 vCPUs (AMD EPYC).", "Together these used 71 vCPU-minutes."]}}